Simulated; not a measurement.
{"formula": "ScPd6Tl", "space_group": "P4/mmm", "property": "optical response and colour of a metal", "method": {"name": "r²SCAN", "program": "dft", "known_error": "In our tests on 21 metals, its reflectance near 633 nm missed the measured one by 4 percentage points in the median, but by 19 to 28 in copper, TiN and AuAl₂, and in an earlier test by 38 in VN."}, "notes": ["The spectrum is that of independent particles, without local fields or spin–orbit coupling. The free electrons' damping isn't calculated, but taken as 0.1 eV. The transitions between bands are smeared by 0.1 eV, and their lifetimes, which would smooth peaks and dips, are left out.", "A reflectance is a flat surface's at normal incidence, and the colour is that of its mirror reflection in daylight. They and ε are means over polarisations. The film is free-standing and has that mean ε, and the sunlight is AM1.5G. The sphere is far smaller than the wavelength, and a value for a range is a mean over photon energy. The dip is the lowest clear local minimum from 390 to 750 nm, and its place is only rough.", "The lowest plasmon is taken as the first energy at which ε₁ rises through zero with an ε₂ under 2, or under 5 if that zero is sharp."], "structure": {"cell": {"a": 5.703, "c": 3.973}, "sites": [["Sc", "1a", 0, 0, 0], ["Pd", "2f", 0, 0.5, 0], ["Pd", "4k", 0.2455, 0.2455, 0.5], ["Tl", "1c", 0.5, 0.5, 0]], "relaxed_in": "r²SCAN", "starting_structure": "a calculated one from the Alexandria database"}, "values": {"unscreened_plasma_energy_of_free_electrons_eV": 3.9, "least_unscreened_plasma_energy_over_polarisations_eV": 3.84, "polarisation_of_plasmon_and_onset": "none, as they are those of the mean ε", "lowest_plasmon_eV": null, "interband_onset_eV": null, "reflectance_percent": {"450 nm": 63, "550 nm": 57, "633 nm": 57, "650 nm": 58}, "permittivity_at_633_nm": {"ε1": -1.0, "ε2": 25}, "dip_in_reflectance": {"wavelength_nm": 500, "reflectance_percent": 56}, "interband_ε2": {"0.5 eV": 49, "0.75 eV": 35, "1 eV": 27, "1.25 eV": 34, "1.5 eV": 32, "2 eV": 24, "3 eV": 15, "5 eV": 6.3}, "plasmonic_quality_−ε1/ε2_at_633_nm": 0.04, "colour_CIELAB": {"L*": 80, "a*": 2, "b*": -4, "C*": 5}, "sunlight_absorbed_by_an_opaque_piece_percent": 41, "daylight_through_a_10_nm_film_percent": 18, "width_of_hyperbolic_range_eV": 0.0, "absorption_of_a_small_sphere_in_water_um2_per_um3": {"400 to 700 nm": 12, "700 to 1350 nm": 4.1}, "mean_interband_ε2_from_800_to_2500_nm": 34}, "ground_state": {"method": "r²SCAN", "program": "dft", "energy_above_hull_meV_per_atom": 5, "magnetic_order": "none"}, "notes_on_the_results": {"notes": ["The free electrons' plasma energy is 3.90 eV (3.8 across c and 4.0 along c). The mean ε₁ first rises through zero at 0.87 eV, but with an ε₂ of 30 that is too damped to count as a plasmon. The mean ε has no plasmon up to 24 eV.", "Up to 8 eV, the mean ε₂ of the transitions between bands has a local peak of 34 at 1.3 eV. It is already over 1 at 0.3 eV, the lowest energy that is looked at, so no onset is given.", "At 633 nm, by axis, ε is −2.7 + 28i across c and 2.3 + 18i along c. Depending on the polarisation, it reflects 61% across c and 50% along c, a contrast of 10 points by the unrounded values.", "The absorption of a small sphere of it in water has no strong, clear peak between 0.5 and 5 eV, but rises to 82 μm² per μm³ by 5 eV. The sphere's plasmon needs ε₁ near −3.5 and a small ε₂.", "From 1.79 eV to 2.68 eV, ε₁ is negative for one polarisation and positive for another, and that is the widest of several such stretches. But to count as hyperbolic it has to be larger in size than ε₂ in both, and no such range is 0.05 eV wide. Within that stretch it comes nearest at 2.60 eV, where ε is −3.4 + 24i across c and 3.4 + 24i along c."]}, "run_times": {"this_property": ["r²SCAN single point with independent-particle optics (8 atoms, 448 k-points, 112-point k-mesh for the optics, 142 bands, k·p interpolation between the k-points): 98 s on 4 vCPUs (Intel Xeon)."]}}